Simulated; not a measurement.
{"formula": "AlTa2O6", "space_group": "P4_2/mnm", "property": "phonon spectrum", "method": {"name": "harmonic phonons by finite displacements in r²SCAN", "program": "The DFT code for the forces and phonopy 4.13 for the interpolation, with our own scripts for the force constants and sums", "known_error": "In our tests of r²SCAN on magnetic insulators, mostly with a U, the highest optical frequency at Γ, without any longitudinal shift, was typically 1% from the measured one and at worst 35% (17 crystals), and the entropy, which lacks the spins' part, up to 22% too low (4)."}, "notes": ["The force constants are from frozen waves at 8 distinct wavevectors, on a superlattice that is at least 13 Å across.", "The LO–TO splitting is from Born charges and ε∞ found by perturbation theory with PBEsol+U, on the crystal as relaxed in PBEsol+U, with a U of 2.5 eV on Ta, so the longitudinal modes and the highest frequency are less sure than the rest.", "The sums over the modes are given whether or not the crystal survives to each temperature, and leave out anharmonicity, thermal expansion and the spins' part.", "An instability between the calculated wavevectors could be missed, as could a weak one to a uniform strain.", "The Debye temperature is that of a Debye spectrum with the same mean frequency, and can lie far from the usual one, which rests on the sound waves.", "The dispersion's lines are in the reciprocal axes of the conventional cell, and run from Γ up to the wave that doubles the primitive cell. A point with * is interpolated, which is least sure for the lowest branches, and can make a real mode imaginary. At ζ = 0 the longitudinal modes have their shift for that direction.", "The values leave out spin–orbit coupling.", "The remaining notes are on the crystal's structure and ground state.", "r²SCAN can choose the wrong magnetic order, or give one to a crystal that really has none."], "caution": "The crystal's structure or ground state is in some doubt; see the notes after the results.", "structure": {"cell": {"a": 4.632, "c": 8.98}, "sites": [["Al", "2a", 0, 0, 0], ["Ta", "4e", 0, 0, 0.3392], ["O", "4f", 0.2859, 0.2859, 0], ["O", "8j", 0.3053, 0.3053, 0.3398]], "relaxed_in": "r²SCAN", "starting_structure": "a calculated one from the Alexandria database"}, "values": {"has_imaginary_modes": false, "highest_frequency_cm-1": 834, "optical_frequencies_at_gamma_cm-1": [85, 85, 119, 142, 142, 157, 187, 187, 210, 220, 220, 221, 233, 279, 290, 304, 304, 307, 307, 329, 374, 374, 388, 417, 428, 428, 436, 436, 442, 452, 452, 463, 473, 488, 499, 502, 502, 504, 517, 517, 528, 528, 554, 643, 657, 707, 725, 725, 757, 764, 834], "frequencies_at_zone_boundary_cm-1": {"Z": [62, 62, 68, 68, 126, 126, 137, 137, 176, 176, 180, 180, 187, 187, 239, 239, 279, 279, 321, 321, 334, 334, 346, 346, 376, 376, 430, 430, 443, 443, 449, 449, 457, 457, 472, 472, 487, 487, 502, 502, 504, 504, 543, 543, 570, 570, 651, 651, 724, 724, 731, 731, 821, 821], "M": [70, 70, 86, 86, 94, 94, 151, 151, 162, 162, 221, 221, 252, 252, 295, 295, 298, 298, 314, 314, 319, 319, 340, 340, 370, 370, 385, 385, 405, 405, 439, 439, 457, 457, 462, 462, 463, 463, 468, 468, 504, 504, 542, 542, 550, 550, 724, 724, 726, 726, 738, 738, 799, 799], "A": [73, 73, 86, 86, 132, 132, 134, 134, 188, 188, 189, 189, 244, 244, 286, 286, 291, 291, 310, 310, 325, 325, 339, 339, 373, 373, 405, 405, 416, 416, 439, 439, 455, 455, 461, 461, 468, 468, 477, 477, 497, 497, 522, 522, 563, 563, 714, 714, 724, 724, 761, 761, 787, 787], "X": [87, 87, 133, 133, 136, 136, 141, 141, 147, 147, 194, 194, 237, 237, 259, 259, 279, 279, 302, 302, 331, 331, 358, 358, 395, 395, 396, 396, 403, 403, 434, 434, 448, 448, 472, 472, 508, 508, 520, 520, 532, 532, 587, 587, 598, 598, 669, 669, 679, 679, 754, 754, 820, 820], "R": [96, 96, 126, 126, 136, 136, 145, 145, 160, 160, 189, 189, 230, 230, 246, 246, 286, 286, 303, 303, 334, 334, 356, 356, 381, 381, 405, 405, 410, 410, 439, 439, 443, 443, 476, 476, 507, 507, 517, 517, 541, 541, 576, 576, 613, 613, 657, 657, 684, 684, 770, 770, 800, 800]}, "dispersion_cm-1": {"(ζ, 0, 0)": {"ζ = 0": [0, 0, 0, 85, 85, 119, 142, 142, 157, 187, 187, 210, 220, 221, 233, 279, 290, 300, 304, 307, 307, 321, 329, 374, 382, 388, 417, 428, 428, 436, 442, 452, 452, 461, 463, 473, 488, 499, 502, 502, 504, 517, 528, 528, 554, 643, 657, 668, 707, 725, 757, 764, 815, 834], "ζ = 1/4*": [62, 87, 92, 102, 109, 117, 137, 146, 169, 169, 182, 210, 219, 225, 241, 270, 282, 286, 288, 310, 331, 334, 364, 366, 370, 381, 394, 416, 421, 432, 433, 450, 454, 459, 459, 470, 499, 502, 509, 513, 517, 527, 542, 565, 575, 622, 643, 676, 684, 736, 744, 760, 811, 833], "ζ = 1/2": [87, 87, 133, 133, 136, 136, 141, 141, 147, 147, 194, 194, 237, 237, 259, 259, 279, 279, 302, 302, 331, 331, 358, 358, 395, 395, 396, 396, 403, 403, 434, 434, 448, 448, 472, 472, 508, 508, 520, 520, 532, 532, 587, 587, 598, 598, 669, 669, 679, 679, 754, 754, 820, 820]}, "(ζ, ζ, 0)": {"ζ = 0": [0, 0, 0, 85, 85, 119, 142, 142, 157, 187, 187, 210, 220, 221, 233, 279, 290, 300, 304, 307, 307, 321, 329, 374, 382, 388, 417, 428, 428, 436, 442, 452, 452, 461, 463, 473, 488, 499, 502, 502, 504, 517, 528, 528, 554, 643, 657, 668, 707, 725, 757, 764, 815, 834], "ζ = 1/4": [58, 77, 85, 95, 133, 138, 144, 146, 148, 178, 199, 204, 219, 238, 266, 267, 273, 277, 312, 313, 315, 338, 357, 358, 373, 377, 383, 397, 415, 435, 442, 445, 453, 456, 460, 461, 477, 496, 505, 516, 522, 534, 535, 535, 598, 606, 644, 682, 724, 731, 732, 756, 805, 823], "ζ = 1/2": [70, 70, 86, 86, 94, 94, 151, 151, 162, 162, 221, 221, 252, 252, 295, 295, 298, 298, 314, 314, 319, 319, 340, 340, 370, 370, 385, 385, 405, 405, 439, 439, 457, 457, 462, 462, 463, 463, 468, 468, 504, 504, 542, 542, 550, 550, 724, 724, 726, 726, 738, 738, 799, 799]}, "(0, 0, ζ)": {"ζ = 0": [0, 0, 0, 85, 85, 119, 142, 142, 157, 187, 187, 210, 220, 220, 221, 233, 279, 304, 304, 307, 307, 318, 329, 374, 374, 388, 417, 428, 428, 436, 436, 452, 452, 456, 463, 473, 499, 502, 502, 504, 517, 517, 528, 528, 554, 601, 643, 657, 707, 725, 725, 764, 826, 834], "ζ = 1/4*": [36, 36, 65, 81, 81, 134, 140, 140, 163, 179, 179, 191, 204, 218, 230, 230, 288, 288, 299, 317, 317, 333, 338, 368, 375, 375, 432, 433, 433, 435, 435, 455, 455, 460, 463, 473, 498, 498, 500, 503, 506, 506, 538, 538, 558, 590, 645, 656, 712, 725, 725, 755, 820, 829], "ζ = 1/2": [62, 62, 68, 68, 126, 126, 137, 137, 176, 176, 180, 180, 187, 187, 239, 239, 279, 279, 321, 321, 334, 334, 346, 346, 376, 376, 430, 430, 443, 443, 449, 449, 457, 457, 472, 472, 487, 487, 502, 502, 504, 504, 543, 543, 570, 570, 651, 651, 724, 724, 731, 731, 821, 821]}}, "density_of_states": {"bin_width_cm-1": 50, "percent_of_modes": [0, 6, 9, 7, 5, 7, 8, 8, 10, 10, 10, 4, 2, 3, 4, 3, 3]}, "mean_frequency_cm-1": 398, "mean_frequency_by_element_cm-1": {"Al": 404, "Ta": 169, "O": 473}, "debye_temperature_of_the_mean_frequency_K": 763, "widest_gap_cm-1": 17, "branch_groups": [{"branches": 52, "range_cm-1": [0, 770], "kinetic_energy_percent": {"O": 66, "Ta": 23, "Al": 11}}, {"branches": 2, "range_cm-1": [787, 834], "kinetic_energy_percent": {"O": 95}}], "zero_point_energy_meV_per_atom": 73.9, "vibrational_free_energy_meV_per_atom": {"50 K": 74, "100 K": 73, "200 K": 66, "298 K": 52, "600 K": -25, "1000 K": -182}, "vibrational_entropy_J_per_K_mol_atoms": {"50 K": 0.9, "100 K": 3.6, "200 K": 10.4, "298 K": 16.7, "600 K": 31.3, "1000 K": 43.3}, "isochoric_heat_capacity_J_per_K_mol_atoms": {"50 K": 2.1, "100 K": 6.2, "200 K": 13.7, "298 K": 18.1, "600 K": 22.8, "1000 K": 24.1}, "isochoric_specific_heat_at_298_K_J_per_g_K": 0.337, "mean_on_site_force_constant_N_per_m": {"Al": 279, "Ta": 430, "O": 240}, "rms_displacement_along_one_axis_at_298_K_Å": {"Al": 0.059, "Ta": 0.054, "O": 0.068}, "rms_displacement_along_one_axis_at_0_K_Å": {"Al": 0.042, "Ta": 0.027, "O": 0.052}, "rms_displacement_by_axis_at_298_K_Å": {"Al": {"c": 0.057, "perpendicular to c": 0.06}, "Ta": {"c": 0.051, "perpendicular to c": 0.055}, "O": {"c": 0.065, "perpendicular to c": 0.069}}}, "ground_state": {"method": "r²SCAN", "program": "dft", "energy_above_hull_meV_per_atom": 34, "magnetic_order": "antiferromagnetic"}, "notes_on_the_results": {"notes": ["The optical frequencies at Γ are without the shift of the longitudinal modes, which takes none above the highest.", "The zone's boundary is listed only where a wave doubles the cell. The softest mode there has 83% of its kinetic energy on Ta and 13% on O, and moves the atoms mostly perpendicular to c. Ta moves furthest.", "The forces are those of its calculated antiferromagnetic order at 0 K.", "The remaining notes are on the crystal's structure and ground state.", "Where a spin is spread over several atoms, as here, the gap in r²SCAN was typically about half of HSE06's in our tests."]}, "run_times": {"this_property": ["r²SCAN single point, 60 runs (spin-polarised): from 18 s (18 atoms, 512 k-points) to 5.8 min (72 atoms, 128 k-points) on 16 vCPUs, summing to 2.9 h.", "PBEsol+U single point (18 atoms, 75 k-points, spin-polarised): 6 s on 4 vCPUs (AMD EPYC 9R45).", "PBEsol+U relaxation (18 atoms, 75 k-points, spin-polarised, 5 steps): 6 s on 16 vCPUs (AMD EPYC).", "PBEsol+U single point (18 atoms, 192 k-points, spin-polarised): 24 s on 4 vCPUs (AMD EPYC).", "PBEsol+U single point with band energies, 2 runs (18 atoms, 192 k-points, spin-polarised): 12 s (bands at 61 k-points) and 18 s (bands at 89 k-points) on 16 vCPUs (AMD EPYC).", "PBEsol+U single point with band energies (18 atoms, 192 k-points, bands at 10 k-points, spin-polarised): 25 s on 4 vCPUs (AMD EPYC).", "PBEsol+U DFPT permittivity and Born charges with their ground state (18 atoms, 128 k-points, further k-points of its own for the field's response, spin-polarised): 77 s on 16 vCPUs (AMD EPYC).", "phonopy, phonon spectrum and thermal properties from given force constants (18 atoms): 6 s on 4 vCPUs (Intel Xeon).", "phonopy, phonon density of states from given force constants (18 atoms): 2 s on 4 vCPUs (AMD EPYC).", "phonopy, phonon dispersion from given force constants (18 atoms): 2 s on 4 vCPUs (AMD EPYC).", "Together these used 47 vCPU-hours."]}}